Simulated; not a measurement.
{"formula": "La2ScMgO", "space_group": "P4/mmm", "property": "relaxed structure and formation energy", "method": {"name": "r²SCAN", "program": "dft", "known_error": "On compounds other than oxides and halides in our tests, it missed measured formation enthalpies by 0.06 eV per atom and volumes by 1.6% on average. Its competing phases and elements may have used any of our builds. Put on one zero, their energies agreed within 0.13 meV per atom in nine of ten, but about one magnetic run in fifty ended in another state."}, "notes": ["A learned potential took the relaxation's first steps, and DFT finished it. No distortion of lower symmetry was looked for, except any that an order of spins or orbitals brings, so the crystal may be unstable against one.", "The hull is built from a list of measured and predicted phases of these elements, in the same method. Most of those were relaxed by a learned potential and then loosely by DFT, which in a few left the potential's cell as it was.", "In our tests the cohesive energies of 22 transition metals missed by 0.4 eV per atom on average, and a compound carries its elements' errors in proportion.", "The states at the Fermi level are averaged over about 0.1 eV.", "Our list of phases has no other structure of this formula, so none was compared."], "structure": {"cell": {"a": 5.402, "c": 4.175}, "sites": [["La", "2e", 0, 0.5, 0.5], ["Sc", "1a", 0, 0, 0], ["Mg", "1c", 0.5, 0.5, 0], ["O", "1b", 0, 0, 0.5]], "relaxed_in": "r²SCAN", "before_relaxation": {"source": "a calculated one from the Alexandria database", "space_group": "P4/mmm", "cell": {"a": 5.36, "c": 4.225}, "sites": [["La", "2e", 0, 0.5, 0.5], ["Sc", "1a", 0, 0, 0], ["Mg", "1c", 0.5, 0.5, 0], ["O", "1b", 0, 0, 0.5]]}}, "values": {"formation_energy_eV_per_atom": -1.321, "energy_above_hull_meV_per_atom": 20, "cohesive_energy_eV_per_atom": 4.61, "band_gap_eV": 0.0, "states_at_fermi_level_per_eV_per_atom": 0.99, "unenhanced_sommerfeld_coefficient_mJ_per_K2_per_mol_of_atoms": 2.34, "density_g_per_cm3": 4.95, "volume_Å3_per_atom": 24.37, "magnetic_order": "none", "dimensions_of_bonding": 3, "is_polar": false, "nearest_neighbours_Å": {"Sc–O": 2.09, "La–O": 2.7, "La–Mg": 3.41}, "neighbours": {"La": "2 O at 2.70 Å (180° apart), 4 Sc at 3.41 Å, 4 Mg at 3.41 Å and 4 La at 3.82 Å", "Sc": "2 O at 2.09 Å (180° apart), 8 La at 3.41 Å and 4 Mg at 3.82 Å", "Mg": "8 La at 3.41 Å and 4 Sc at 3.82 Å", "O": "2 Sc at 2.09 Å (180° apart) and 4 La at 2.70 Å [OSc₂La₄ octahedron]"}, "lowest_mixture_of_other_formulas": [{"formula": "La4Mg", "space_group": "I4/mmm", "share_of_atoms": 0.333, "formation_energy_eV_per_atom": -0.065, "structure_is_from": "the Materials Project"}, {"formula": "Sc2O3", "space_group": "Ia-3", "share_of_atoms": 0.333, "formation_energy_eV_per_atom": -3.857, "structure_is_from": "the Materials Project"}, {"formula": "LaMg", "space_group": "Pm-3m", "share_of_atoms": 0.267, "formation_energy_eV_per_atom": -0.125, "structure_is_from": "the Materials Project"}, {"formula": "Sc", "share_of_atoms": 0.067}], "energy_above_that_mixture_meV_per_atom": 20}, "notes_on_the_results": {"notes": ["The formation energy is relative to double hcp La, hcp Sc (ferromagnetic in r²SCAN, unlike the real metal; the moments lower that metal by about 40 meV per Sc atom), hcp Mg and O₂ molecules.", "Weak moments appear on a coarse mesh of k-points, but not on the finest."]}, "run_times": {"relaxation_and_ground_state": ["The learned potential PET-MAD, first guess at the structure, which DFT may not use (5 atoms): 13 s on 4 vCPUs (AMD EPYC).", "r²SCAN single point, 12 runs: from 8 s (5 atoms, 72 k-points, spin-polarised) to 38 s (5 atoms, 700 k-points, spin-polarised) on 4 vCPUs (AMD EPYC), summing to 3.4 min.", "r²SCAN single point (10 atoms, 5×5×5 k-mesh, spin-polarised, light settings): 8 s on 16 vCPUs (AMD EPYC).", "r²SCAN relaxation (5 atoms, 300 k-points, spin-polarised, 4 steps): 17 s on 4 vCPUs (AMD EPYC).", "r²SCAN single point with band energies (5 atoms, 350 k-points, bands at 183 k-points): 12 s on 4 vCPUs (AMD EPYC).", "Together these used 19 vCPU-minutes."]}}